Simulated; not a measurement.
{"material": "Pt(111) on Zr-ended SrZrO₃(010) (orthorhombic perovskite structure)", "family": "metal films on oxides and halides", "design": {"metal": "Pt(111)", "substrate": "SrZrO3(010):Zr"}, "interface": "Pt(111) on Zr-ended SrZrO₃(010) (orthorhombic perovskite structure)", "metal_structure": "fcc", "model": "A clean film on a clean face, at 0 K. It is strained to a common cell with at least six of its atoms to a layer, and never to a smaller one or a multiple of that, even where the two lattices match, so it usually meets the face at many different sites. The work of adhesion is the work to part them, or twice the metal's surface energy if that is less. The contact angle follows from it by the Young–Dupré equation.", "method": "r²SCAN+rVV10 with PAW at 450 eV, in the DFT code. The learned potential PET-MAD searched for the face's reconstruction and the film's placing, and DFT relaxed the lowest that it found, with the ceramic's lower half held and the film's outer layers rigid. There is no dipole correction. Each material's crystal and surface energy, and an insulator's band edges, were calculated once beforehand, and aren't among this design's timed runs.", "check_against_measurements": {"summary": "The work of adhesion was compared with published wetting, mostly read at second hand (Harding 1970, Ogino 1973, Li 1992, Gladkikh 2015, and others). Nearly all is of liquid drops, whose works were divided by 0.78, the median ratio of the liquids' measured tensions to the calculated surface energies. On 46 pairs, changes were 0.73 J/m² off, against 0.84 for predicting none, but changes of substrate alone were no better than predicting none, and Fe, Co and Ni on silica came out about 1 J/m² too low. So the least change is supported only for a change of metal. A single contact angle, fitted to all pairs, does better, at 0.60. Pairs that reacted in the laboratory were left out, though some are allowed here, such as Ti on MgO. The angle was not scored, and the height and the barrier are unchecked. Three pairs that were found later, on Y₂O₃ and BaTiO₃, were missed by 0.4 to 0.6 J/m², and leave those figures nearly as they are. Only 16 of the listed crystals were compared, so the rest are unchecked, as are films of Sb, Bi and compounds.", "properties": {"work of adhesion": {"bar": "missed, with an error in a change of 0.73 J/m² where at most 0.45 was allowed, and 73% of signs right where 80% were needed", "least_change_taken_as_resolved": "0.8 J/m²"}}, "failed": {"a work of adhesion's change between two substrates": "an error in a change of 0.68 J/m², against a bar of 0.45 and 0.60 for predicting no change"}}, "warnings": ["This face's ending names its highest atoms, or an ionic crystal's highest cation, which needn't make up its whole outer plane."], "work_of_adhesion_J_per_m2": 1.42, "work_to_part_J_per_m2": 1.42, "work_to_part_before_sides_relax_J_per_m2": 1.87, "work_to_part_by_PET_MAD_J_per_m2": 0.98, "given_back_as_sides_relax_J_per_m2": {"film": 0.07, "ceramic": 0.37}, "contact_angle_degrees": 109, "metal_surface_energy_J_per_m2": 2.1, "ceramic_surface_energy_mean_of_both_faces_J_per_m2": 1.45, "first_layer_above_highest_ceramic_atom_angstrom": 2.17, "first_layer_to_nearest_ceramic_atom": {"Pt–Sr": {"least_angstrom": 4.58, "mean_angstrom": 4.86, "film_atoms": 15, "film_atoms_near_the_least": 8, "near_means_within_angstrom": 0.35}, "Pt–O": {"least_angstrom": 2.09, "mean_angstrom": 2.91, "film_atoms": 15, "film_atoms_near_the_least": 4, "near_means_within_angstrom": 0.35}, "Pt–Zr": {"least_angstrom": 2.82, "mean_angstrom": 3.15, "film_atoms": 15, "film_atoms_near_the_least": 8, "near_means_within_angstrom": 0.35}}, "in_the_top_angstrom_of_a_cell_of_the_bare_face": "4 O and 2 Zr", "area_angstrom2": 100.9, "film_principal_strains": [0.0241, -0.0155], "angle_as_laid_between_film_shortest_in_plane_bond_and_face_shortest_repeat_degrees": 15.8, "k_mesh": [3, 2, 1], "electron_barrier_with_HSE06_edges_eV": 2.95, "ceramic_HSE06_gap_on_its_mesh_eV": 5.34, "barrier_range_over_the_middle_atoms_eV": 0.52, "barrier_definition": "The bulk's HSE06 conduction edge, lined up on the electrostatic potential at the slab's middle atoms, less the slab's r²SCAN+rVV10 Fermi level. The range is the span of those atoms' line-ups. That span is between single sites of a thin, relaxed slab, and isn't the mean's error. In 173 test designs the innermost atoms alone moved the mean by at most about 0.25 eV.", "bulk_HSE06_and_r2SCAN_edges_seconds_on_16_CPUs": 61, "crystals": ["SrZrO₃ is indexed in Pnma, with a = 5.824 Å, b = 8.187 Å, c = 5.776 Å, as DFT relaxed it. It started from the Crystallography Open Database's entry 1528398, which PET-MAD relaxed first."], "structure_relaxed_by_PET_MAD": {"cell_angstrom": [[5.776, 5.824, 0.0], [-11.552, 5.824, 0.0], [0.0, 0.0, 26.561]], "elements": ["Sr", "Sr", "Sr", "Sr", "Sr", "Sr", "O", "O", "O", "O", "O", "O", "O", "O", "O", "O", "O", "O", "Zr", "Zr", "Zr", "Zr", "Zr", "Zr", "O", "O", "O", "O", "O", "O", "Sr", "Sr", "Sr", "Sr", "Sr", "Sr", "O", "O", "O", "O", "O", "O", "O", "O", "O", "O", "O", "O", "Zr", "Zr", "Zr", "Zr", "Zr", "Zr", "O", "O", "O", "O", "O", "O", "Pt", "Pt", "Pt", "Pt", "Pt", "Pt", "Pt", "Pt", "Pt", "Pt", "Pt", "Pt", "Pt", "Pt", "Pt", "Pt", "Pt", "Pt", "Pt", "Pt", "Pt", "Pt", "Pt", "Pt", "Pt", "Pt", "Pt", "Pt", "Pt", "Pt", "Pt", "Pt", "Pt", "Pt", "Pt", "Pt", "Pt", "Pt", "Pt", "Pt", "Pt", "Pt", "Pt", "Pt", "Pt", "Pt", "Pt", "Pt", "Pt", "Pt", "Pt", "Pt", "Pt", "Pt", "Pt", "Pt", "Pt", "Pt", "Pt", "Pt"], "positions_angstrom": [[-2.788, 6.077, 5.641], [-8.565, 6.077, 5.641], [2.988, 6.077, 5.641], [-5.876, 8.989, 5.641], [-0.1, 3.165, 5.641], [-5.876, 3.165, 5.641], [-2.477, 8.567, 5.5], [-8.253, 8.567, 5.5], [-2.477, 2.742, 5.5], [-6.187, 5.655, 5.5], [5.365, 5.655, 5.5], [-0.411, 5.655, 5.5], [-4.083, 10.456, 7.201], [1.693, 4.632, 7.201], [-4.083, 4.632, 7.201], [-4.581, 7.544, 7.201], [1.195, 1.72, 7.201], [1.195, 7.544, 7.201], [-2.894, 8.767, 7.485], [2.882, 2.943, 7.485], [-2.894, 2.943, 7.485], [-5.77, 5.855, 7.485], [0.006, 0.031, 7.485], [0.006, 5.855, 7.485], [-1.654, 7.069, 7.846], [-7.43, 7.069, 7.846], [-1.654, 1.245, 7.846], [-7.01, 4.157, 7.846], [-7.01, 9.982, 7.846], [-1.234, 4.157, 7.846], [-8.599, 5.712, 9.626], [2.879, 5.726, 9.646], [-2.885, 5.786, 9.669], [-0.052, 8.689, 9.631], [-5.821, 8.558, 9.636], [0.034, 2.828, 9.669], [-3.321, 8.904, 9.587], [2.542, 2.753, 9.563], [-3.351, 2.965, 9.623], [-5.398, 5.725, 9.584], [-11.072, 5.89, 9.619], [0.397, 6.057, 9.567], [-7.196, 4.31, 11.21], [-7.144, 10.108, 11.149], [-1.453, 4.355, 11.159], [-1.43, 7.275, 11.221], [-7.302, 7.181, 11.254], [-1.473, 1.399, 11.076], [-5.83, 5.8, 11.617], [-11.614, 5.806, 11.577], [0.005, 5.758, 11.565], [-2.861, 8.682, 11.596], [2.887, 2.923, 11.587], [-2.811, 2.856, 11.585], [-4.352, 7.261, 11.482], [1.186, 1.692, 11.975], [1.656, 7.048, 12.003], [-4.164, 10.416, 12.023], [1.456, 4.358, 11.333], [-4.437, 4.156, 12.011], [-3.324, 8.235, 14.354], [-1.431, 10.219, 14.231], [-4.101, 10.879, 14.076], [-6.85, 11.755, 14.264], [-9.552, 12.614, 14.038], [-0.665, 7.52, 14.246], [0.498, 12.193, 14.344], [-2.182, 12.908, 14.228], [-4.874, 13.653, 14.01], [-7.544, 14.508, 14.255], [1.246, 9.573, 14.073], [-6.07, 9.018, 14.314], [-8.733, 9.817, 14.27], [-5.642, 16.424, 14.282], [3.245, 11.401, 14.311], [-2.14, 7.119, 16.588], [-0.208, 9.075, 16.487], [-2.95, 9.852, 16.55], [-5.668, 10.623, 16.532], [-8.394, 11.426, 16.515], [-11.014, 12.172, 16.52], [1.701, 10.98, 16.558], [-1.033, 11.765, 16.569], [-3.745, 12.502, 16.431], [-6.393, 13.311, 16.499], [-9.12, 14.103, 16.459], [-4.883, 7.907, 16.605], [-1.83, 14.487, 16.564], [-4.487, 15.212, 16.512], [-7.154, 16.015, 16.574], [-1.015, 5.955, 18.794], [0.91, 7.896, 18.794], [-1.785, 8.673, 18.794], [-4.481, 9.45, 18.794], [-7.176, 10.226, 18.794], [-9.872, 11.003, 18.794], [2.836, 9.838, 18.794], [0.14, 10.614, 18.794], [-2.556, 11.391, 18.794], [-5.251, 12.168, 18.794], [-7.947, 12.944, 18.794], [2.065, 12.556, 18.794], [-0.63, 13.332, 18.794], [-3.326, 14.109, 18.794], [-6.021, 14.886, 18.794], [-3.326, 8.285, 21.061], [-1.4, 10.226, 21.061], [-4.096, 11.003, 21.061], [-6.791, 11.779, 21.061], [-9.487, 12.556, 21.061], [-0.63, 7.508, 21.061], [0.525, 12.168, 21.061], [-2.17, 12.944, 21.061], [-4.866, 13.721, 21.061], [-7.562, 14.497, 21.061], [1.295, 9.45, 21.061], [-6.021, 9.061, 21.061], [-8.717, 9.838, 21.061], [-5.636, 16.439, 21.061], [3.22, 11.391, 21.061]]}, "structure_relaxed_by_DFT": {"cell_angstrom": [[5.776, 5.824, 0.0], [-11.552, 5.824, 0.0], [0.0, 0.0, 26.561]], "elements": ["Sr", "Sr", "Sr", "Sr", "Sr", "Sr", "O", "O", "O", "O", "O", "O", "O", "O", "O", "O", "O", "O", "Zr", "Zr", "Zr", "Zr", "Zr", "Zr", "O", "O", "O", "O", "O", "O", "Sr", "Sr", "Sr", "Sr", "Sr", "Sr", "O", "O", "O", "O", "O", "O", "O", "O", "O", "O", "O", "O", "Zr", "Zr", "Zr", "Zr", "Zr", "Zr", "O", "O", "O", "O", "O", "O", "Pt", "Pt", "Pt", "Pt", "Pt", "Pt", "Pt", "Pt", "Pt", "Pt", "Pt", "Pt", "Pt", "Pt", "Pt", "Pt", "Pt", "Pt", "Pt", "Pt", "Pt", "Pt", "Pt", "Pt", "Pt", "Pt", "Pt", "Pt", "Pt", "Pt", "Pt", "Pt", "Pt", "Pt", "Pt", "Pt", "Pt", "Pt", "Pt", "Pt", "Pt", "Pt", "Pt", "Pt", "Pt", "Pt", "Pt", "Pt", "Pt", "Pt", "Pt", "Pt", "Pt", "Pt", "Pt", "Pt", "Pt", "Pt", "Pt", "Pt"], "positions_angstrom": [[-2.788, 6.077, 5.641], [-8.565, 6.077, 5.641], [2.988, 6.077, 5.641], [-5.876, 8.989, 5.641], [-0.1, 3.165, 5.641], [-5.876, 3.165, 5.641], [-2.477, 8.567, 5.5], [-8.253, 8.567, 5.5], [-2.477, 2.742, 5.5], [-6.187, 5.655, 5.5], [5.365, 5.655, 5.5], [-0.411, 5.655, 5.5], [-4.083, 10.456, 7.201], [1.693, 4.632, 7.201], [-4.083, 4.632, 7.201], [-4.581, 7.544, 7.201], [1.195, 1.72, 7.201], [1.195, 7.544, 7.201], [-2.894, 8.767, 7.485], [2.882, 2.943, 7.485], [-2.894, 2.943, 7.485], [-5.77, 5.855, 7.485], [0.006, 0.031, 7.485], [0.006, 5.855, 7.485], [-1.654, 7.069, 7.846], [-7.43, 7.069, 7.846], [-1.654, 1.245, 7.846], [-7.01, 4.157, 7.846], [-7.01, 9.982, 7.846], [-1.234, 4.157, 7.846], [-8.592, 5.71, 9.603], [2.878, 5.723, 9.624], [-2.875, 5.764, 9.637], [-0.056, 8.676, 9.606], [-5.833, 8.55, 9.615], [0.033, 2.815, 9.639], [-3.342, 8.908, 9.587], [2.536, 2.706, 9.566], [-3.367, 2.961, 9.623], [-5.39, 5.709, 9.586], [-11.052, 5.889, 9.622], [0.407, 6.072, 9.568], [-7.196, 4.299, 11.206], [-7.149, 10.101, 11.136], [-1.445, 4.341, 11.148], [-1.429, 7.268, 11.224], [-7.306, 7.165, 11.282], [-1.47, 1.392, 11.057], [-5.813, 5.778, 11.59], [-11.614, 5.799, 11.552], [0.012, 5.756, 11.544], [-2.875, 8.68, 11.562], [2.88, 2.912, 11.564], [-2.807, 2.851, 11.559], [-4.354, 7.25, 11.494], [1.192, 1.676, 12.015], [1.66, 7.04, 12.024], [-4.163, 10.413, 12.02], [1.454, 4.346, 11.322], [-4.442, 4.131, 12.007], [-3.304, 8.206, 14.308], [-1.412, 10.198, 14.193], [-4.089, 10.861, 14.081], [-6.822, 11.717, 14.257], [-9.513, 12.565, 14.055], [-0.645, 7.497, 14.204], [0.521, 12.184, 14.297], [-2.162, 12.884, 14.19], [-4.866, 13.646, 14.057], [-7.535, 14.485, 14.246], [1.266, 9.539, 14.078], [-6.051, 8.992, 14.25], [-8.709, 9.797, 14.247], [-5.624, 16.398, 14.249], [3.27, 11.377, 14.254], [-2.15, 7.111, 16.539], [-0.227, 9.07, 16.448], [-2.953, 9.852, 16.5], [-5.65, 10.604, 16.483], [-8.395, 11.428, 16.483], [-11.025, 12.168, 16.463], [1.691, 10.987, 16.505], [-1.034, 11.769, 16.515], [-3.733, 12.512, 16.406], [-6.391, 13.317, 16.464], [-9.132, 14.113, 16.426], [-4.884, 7.905, 16.544], [-1.815, 14.482, 16.514], [-4.489, 15.22, 16.476], [-7.173, 16.035, 16.521], [-1.037, 5.967, 18.731], [0.889, 7.908, 18.731], [-1.807, 8.685, 18.731], [-4.502, 9.461, 18.731], [-7.198, 10.238, 18.731], [-9.893, 11.014, 18.731], [2.814, 9.849, 18.731], [0.118, 10.626, 18.731], [-2.577, 11.403, 18.731], [-5.273, 12.179, 18.731], [-7.968, 12.956, 18.731], [2.044, 12.568, 18.731], [-0.652, 13.344, 18.731], [-3.347, 14.121, 18.731], [-6.043, 14.897, 18.731], [-3.347, 8.296, 20.997], [-1.422, 10.238, 20.997], [-4.117, 11.014, 20.997], [-6.813, 11.791, 20.997], [-9.508, 12.567, 20.997], [-0.652, 7.52, 20.997], [0.503, 12.179, 20.997], [-2.192, 12.956, 20.997], [-4.888, 13.732, 20.997], [-7.583, 14.509, 20.997], [1.274, 9.461, 20.997], [-6.043, 9.073, 20.997], [-8.738, 9.849, 20.997], [-5.658, 16.45, 20.997], [3.199, 11.403, 20.997]]}, "run_times": ["search of a film's placings with PET-MAD (120 atoms): 73 s on 16 vCPUs (Intel Xeon).", "r²SCAN+rVV10 relaxation of a slab, 5 runs (60 to 120 atoms): 61 to 301 s each on 16 vCPUs (AMD EPYC).", "r²SCAN+rVV10 levels of a slab (120 atoms): 82 s on 16 vCPUs (AMD EPYC)."]}